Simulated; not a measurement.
{"formula": "BaCaCr2O8", "space_group": "P-3m1", "property": "effective masses", "method": {"name": "r²SCAN without spin–orbit coupling or phonons, as the bare bands' conductivity masses, averaged over each edge's carriers at 300 K", "program": "The DFT code and BoltzTraP2 26.3.1"}, "notes": ["A carrier's mass is the harmonic mean over directions.", "The distance to the next band is the least at one k-point, among the states within 0.1 eV of the edge.", "Values are capped at 50 mₑ. A heavier mass is only rough, and the interpolation's noise can make it far too light.", "The remaining notes are on the crystal's structure and ground state.", "In a chromate or an alkali metal's vanadate, the gap in r²SCAN can be too wide, as four were by 15 to 23% in our tests."], "caution": "Some of these results are doubtful; see the notes after them.", "values": {"electron_mass_mₑ": 5.0, "electron_masses_by_direction_mₑ": {"in the ab plane": 4.1, "along c": 8.9}, "electron_density_of_states_mass_mₑ": 8.5, "effective_density_of_conduction_states_at_300_K_per_cm3": 6.2e+20, "conduction_bottom_at": "Γ", "distance_to_the_next_conduction_band_eV": 0.0, "hole_mass_mₑ": 2.6, "hole_masses_by_direction_mₑ": {"in the ab plane": 1.8, "along c": "over 50"}, "hole_density_of_states_mass_mₑ": 4.4, "effective_density_of_valence_states_at_300_K_per_cm3": 2.3e+20, "valence_top_at": "Γ", "distance_to_the_next_valence_band_eV": 0.05}, "structure": {"cell": {"a": 5.599, "c": 7.658}, "sites": [["Ba", "1a", 0, 0, 0], ["Ca", "1b", 0, 0, 0.5], ["Cr", "2d", "1/3", "2/3", 0.2224], ["O", "2d", "1/3", "2/3", 0.0106], ["O", "6i", 0.1728, 0.8272, 0.291]], "relaxed_in": "r²SCAN", "starting_structure": "a calculated one from the Alexandria database"}, "ground_state": {"method": "r²SCAN", "program": "dft", "energy_above_hull_meV_per_atom": 41, "magnetic_order": "none"}, "notes_on_the_results": {"notes": ["Two bands meet at the conduction bottom.", "Holes, whose edge lies at Γ: 1.75 mₑ in the ab plane and 360 along c, with a harmonic mean of 2.62. Their density-of-states mass, with all bands and valleys, is 4.44 mₑ. At the edge's own wavevector, the next band lies 0.06 eV lower. Among the states within 0.1 eV of the edge, that vertical distance falls to about 0.05 eV."], "on_the_method": {"known_error": "We have no test on bands as narrow as its electrons', whose masses depend strongly on the functional, and whose real carriers often hop as small polarons, while in our tests the holes' masses of nine semiconductors were 13% off HSE06's."}}, "run_times": {"this_property": ["r²SCAN single point with band energies, 2 runs (12 atoms, 48 k-points): 11 s (bands at 38 k-points) and 16 s (bands at 50 k-points) on 4 vCPUs (AMD EPYC).", "r²SCAN single point with band energies, 3 runs (12 atoms, 48 k-points): from 10 s (bands at 213 k-points) to 39 s (bands at 320 k-points) on 16 vCPUs (AMD EPYC), summing to 61 s.", "BoltzTraP2, band interpolation and Boltzmann transport (12 atoms, 8 bands, 273 irreducible k-points): 5 s on 4 vCPUs (AMD EPYC).", "Together these used 18 vCPU-minutes."]}}